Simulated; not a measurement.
{"formula": "ZrGeAs", "space_group": "Pnma", "property": "relaxed structure and formation energy", "method": {"name": "r²SCAN", "program": "dft", "known_error": "On compounds other than oxides and halides in our tests, it missed measured formation enthalpies by 0.06 eV per atom and volumes by 1.6% on average. Its competing phases and elements may have used any of our builds. Put on one zero, their energies agreed within 0.13 meV per atom in nine of ten, but about one magnetic run in fifty ended in another state."}, "notes": ["A learned potential took the relaxation's first steps, and DFT finished it. No distortion of lower symmetry was looked for, except any that an order of spins or orbitals brings, so the crystal may be unstable against one.", "The hull is built from a list of measured and predicted phases of these elements, in the same method. Most of those were relaxed by a learned potential and then loosely by DFT, which in a few left the potential's cell as it was.", "In our tests the cohesive energies of 22 transition metals missed by 0.4 eV per atom on average, and a compound carries its elements' errors in proportion.", "The states at the Fermi level are averaged over about 0.1 eV.", "The formation energy is relative to ω-Zr (lower in r²SCAN than its usual form), diamond Ge and black As (not its usual form).", "The relaxed crystal is itself among the listed phases, one from the Materials Project."], "structure": {"cell": {"a": 6.654, "b": 3.647, "c": 9.394}, "sites": [["Zr", "4c", 0.2225, 0.25, 0.1608], ["Ge", "4c", 0.1216, 0.25, 0.4563], ["As", "4c", 0.1076, 0.25, 0.851]], "relaxed_in": "r²SCAN", "before_relaxation": {"source": "a calculated one from the Materials Project", "space_group": "Pnma", "cell": {"a": 6.739, "b": 3.641, "c": 9.439}, "sites": [["Zr", "4c", 0.2255, 0.25, 0.1624], ["Ge", "4c", 0.1228, 0.25, 0.4558], ["As", "4c", 0.1025, 0.25, 0.8544]]}}, "values": {"formation_energy_eV_per_atom": -0.772, "energy_above_hull_meV_per_atom": 116, "cohesive_energy_eV_per_atom": 4.92, "band_gap_eV": 0.0, "states_at_fermi_level_per_eV_per_atom": 0.49, "unenhanced_sommerfeld_coefficient_mJ_per_K2_per_mol_of_atoms": 1.14, "density_g_per_cm3": 6.96, "volume_Å3_per_atom": 19.0, "magnetic_order": "none", "dimensions_of_bonding": 3, "is_polar": false, "nearest_neighbours_Å": {"Ge–Ge": 2.57, "Ge–As": 2.75, "Zr–As": 2.79}, "neighbours": {"Zr": "5 As (2 at 2.79, 2 at 2.86 and 1 at 3.01 Å), 4 Ge (2 at 2.84, 1 at 2.86 and 1 at 2.87 Å) and 4 Zr (2 at 3.65 and 2 at 3.73 Å)", "Ge": "2 Ge at 2.57 Å, 2 As at 2.75 Å and 4 Zr (2 at 2.84, 1 at 2.86 and 1 at 2.87 Å)", "As": "2 Ge at 2.75 Å and 5 Zr (2 at 2.79, 2 at 2.86 and 1 at 3.01 Å)"}, "lowest_mixture_of_other_formulas": [{"formula": "ZrAs", "space_group": "P6_3/mmc", "share_of_atoms": 0.667, "formation_energy_eV_per_atom": -1.332, "structure_is_from": "the Materials Project"}, {"formula": "Ge", "share_of_atoms": 0.333}], "energy_above_that_mixture_meV_per_atom": 116}, "notes_on_the_results": {"notes": ["Through its 5 As, Zr shares edges with 6 Zr, and corners with 8 Zr (Zr–As–Zr 121 to 135°). That count leaves out Ge.", "Another structure of this formula, one built by analogy with a form of ZrGeSb, in space group P4/nmm, lies 42 meV per atom below the crystal. That structure has a formation energy of −0.814 eV per atom and 18.9 Å³ per atom, and is listed with 6 atoms in its primitive cell. On its own mesh of k-points, that structure's gap is zero in r²SCAN.", "No lower state came from starting with parallel or opposed spins."]}, "run_times": {"relaxation_and_ground_state": ["The learned potential PET-MAD, first guess at the structure, which DFT may not use (12 atoms): 14 s on 4 vCPUs (AMD EPYC).", "r²SCAN single point, 7 runs (12 atoms): from 15 s (144 k-points, light settings) to 47 s (144 k-points, spin-polarised, light settings) on 4 vCPUs (Intel Xeon), summing to 3.7 min.", "r²SCAN single point, 4 runs: from 13 s (12 atoms, 396 k-points) to 34 s (24 atoms, 72 k-points, spin-polarised, light settings) on 16 vCPUs (Intel Xeon), summing to 83 s.", "r²SCAN relaxation (12 atoms, 168 k-points, 7 steps): 21 s on 16 vCPUs (Intel Xeon).", "r²SCAN single point with band energies (12 atoms, 192 k-points, bands at 198 k-points): 22 s on 16 vCPUs (Intel Xeon).", "Together these used 49 vCPU-minutes."]}}